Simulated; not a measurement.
{"material": "amorphous Si₄O₅N₂", "defect": "interstitial N", "method": "These results are calculated by density functional theory, in the hybrid HSE06 unless a key names another functional. The film is modelled by 6 periodic cells, with no surface, which were chosen from 32 for a low energy, a wide gap and few dangling bonds. First learned NEP potentials quenched them from the melt at about 4 K/ps and a chosen density, with springs against gas molecules, and the learned PET-MAD-S 1.6 annealed those. r²SCAN then aged each by keeping whichever of over 100 local disturbances lowered it, and r²SCAN+rVV10 relaxed it to zero stress. Plain r²SCAN then relaxed its atoms once more. Each site is a random hollow of a cell. The film only relaxes about the defect, and isn't melted or annealed with it. The search can move the defect by a bond or more, and to another place at each charge. Our plane-wave PAW DFT code relaxed each charge at fixed volume and spin, first in r²SCAN (500 eV) from distorted starts and from the neighbouring charges' structures, and then in HSE06 (450 eV) from the best of those, at the k-point (¼, ¼, ¼), with Γ too for the band edges. Spin–orbit coupling and zero-point motion are left out. Charged cells have Kumagai and Oba's correction, and vertical levels that of Gake et al., both in our own code, with the film's dielectric constants from perturbation theory in r²SCAN, at Γ in one to three of its cells.", "known_error": "In our tests, mostly on vacancies, H and main-group guests in oxides and nitrides, a site's thermodynamic level in HSE06 moved by 0.05 eV in VASP at the same structures (root mean square), by 0.2 in a cell four times as large, and by 0.2 with 60% more starts, which moved a mean of six sites by 0.1. Most hardly moved, and a few by 1 eV or more. Those starts moved HSE06's vertical levels by 0.4 eV, and formation energies in both HSE06 and r²SCAN by 0.2, apart from two sites in Si₃N₄. Where we compared them, HSE06's gaps of such cells lay from about 1.5 eV under measured ones (SiO₂ and AlN) to about 1 over (Nb₂O₅), so whether a level near an edge is in a real film's gap isn't settled.", "check_against_measurements": "We found no measured level of an identified defect in an amorphous nitride. In HSE06, eleven vertical levels in amorphous oxides were 0.9 eV from measured absorption, photoemission and detrapping energies (root mean square), which misses our bar of 0.6, though an absorption also has the attraction that these leave out. The error in a change was 1.2 eV, against 2.1 for predicting none. HSE06's thermodynamic levels in two silicate glasses failed against redox potentials in melts: under 80% of pairs were in order, and changes were worse than predicting none. A melt compensates each charge and these cells don't, and the errors follow the defect's charge, by about 1 eV for each unit.", "warnings": ["Some of these results are doubtful; see the notes after them."], "definitions": "A level is the Fermi level at which two relaxed charges are equal in energy, whatever barrier lies between them. A vertical level keeps the atoms of its first charge, and has no attraction between electron and hole. Each method's edges are its own highest filled and lowest empty levels of the same cell with nothing added. They can be tail states, and they and the film's own traps can lie on the miscoordinated atoms that a fast quench leaves. U is the level at which a charge gains an electron less that at which it loses one. It is given only at sites where every carrier is on or beside the defect, so its mean needn't be the difference of the mean levels. A carrier counts as spread if under about half of it lies in a sphere of 15 atoms' volume. So small a cell can't hold a shallow, hydrogen-like state. A state with no unpaired electron is spin-restricted. Each method has its own state of each charge, which is the lowest that it found, except that one with a spread carrier has to be 0.7 eV lower to count, and one with a carrier trapped elsewhere 0.5 eV. Charges that weren't tried can be lower, as the film itself can trap further carriers. A bond is any contact within 0.45 Å of the covalent radii's sum that no third atom bridges at over 80°. Formation energies have the Fermi level at the method's own valence edge, and exchange atoms with N₂ molecules. They leave out what the glass itself gained, where undoing the defect shows a gain. An atom's spin or share is that in its Voronoi cell.", "charges_tried": ["+1", "0", "−1", "−2"], "charges_left_out_as_too_large_for_the_cell": ["−3"], "site": "3 of 6", "place_angstrom": [6.27, 7.16, 8.85], "the_host_cells_atoms_by_number_of_bonds_in_r2scan": {"N": {"2": 1, "3": 19}, "O": {"2": 49, "3": 1}, "Si": {"4": 40}}, "structure_before_relaxing_made_from_the_r2scan_host": {"lattice_angstrom": [[11.6, 0.267, -0.137], [0.267, 11.379, 0.111], [-0.137, 0.111, 11.269]], "positions_angstrom": {"N1": [10.66, 8.31, 9.76], "N2": [6.32, 10.65, 8.86], "N3": [9.03, 11.58, 1.66], "N4": [0.38, 2.73, 5.43], "N5": [5.75, 4.04, 0.46], "N6": [9.39, 2.13, 3.01], "N7": [0.46, 5.58, 5.05], "N8": [8.71, 9.1, 3.46], "N9": [8.63, 5.84, 7.69], "N10": [0.14, 0.65, 1.58], "N11": [6.67, 2.21, 2.33], "N12": [10.75, 4.31, 6.97], "N13": [6.75, 9.85, 6.01], "N14": [4.08, 11.04, 10.7], "N15": [3.14, 1.03, 8.37], "N16": [11.04, 7.17, 7.24], "N17": [11.23, 8.55, 4.75], "N18": [7.51, 11.49, 4.0], "N19": [1.23, 5.93, 2.29], "N20": [3.11, 2.29, 5.88], "O21": [8.53, 3.52, 9.01], "O22": [10.58, 6.41, 0.52], "O23": [11.06, 1.41, 7.45], "O24": [10.73, 4.4, 2.2], "O25": [3.9, 9.74, 8.29], "O26": [10.17, 6.84, 2.97], "O27": [8.75, 8.47, 7.62], "O28": [2.94, 11.08, 1.73], "O29": [3.9, 3.63, 8.17], "O30": [2.16, 3.85, 3.79], "O31": [10.66, 10.77, 3.22], "O32": [3.96, 5.94, 7.03], "O33": [4.07, 2.56, 1.99], "O34": [8.33, 3.08, 0.31], "O35": [1.47, 10.13, 3.6], "O36": [3.3, 7.2, 0.8], "O37": [1.34, 1.04, 10.48], "O38": [1.55, 10.59, 7.69], "O39": [4.62, 1.1, 4.02], "O40": [4.81, 9.13, 1.45], "O41": [5.85, 6.69, 0.59], "O42": [3.05, 4.59, 0.67], "O43": [1.83, 1.27, 3.64], "O44": [1.87, 7.54, 6.35], "O45": [5.56, 0.97, 6.52], "O46": [10.76, 10.06, 7.71], "O47": [6.25, 8.66, 4.02], "O48": [3.63, 11.07, 6.06], "O49": [3.56, 2.44, 10.71], "O50": [9.65, 4.41, 4.5], "O51": [1.16, 6.38, 10.83], "O52": [8.02, 4.45, 2.36], "O53": [11.61, 11.2, 5.51], "O54": [8.81, 10.16, 10.03], "O55": [7.75, 1.23, 9.98], "O56": [11.31, 10.87, 10.62], "O57": [6.25, 4.62, 7.84], "O58": [5.22, 0.18, 1.65], "O59": [1.4, 2.96, 7.97], "O60": [4.95, 8.57, 10.26], "O61": [7.26, 5.57, 10.06], "O62": [10.77, 5.58, 9.39], "O63": [6.6, 7.23, 6.44], "O64": [3.04, 6.22, 4.48], "O65": [4.67, 5.67, 9.63], "O66": [4.3, 8.2, 5.75], "O67": [10.1, 9.19, 1.02], "O68": [8.22, 11.56, 7.68], "O69": [10.29, 2.01, 10.48], "O70": [8.93, 7.15, 5.3], "Si71": [2.94, 1.07, 10.08], "Si72": [4.12, 3.39, 0.61], "Si73": [5.16, 1.51, 2.57], "Si74": [10.22, 0.91, 2.2], "Si75": [3.32, 6.95, 5.93], "Si76": [3.11, 10.95, 7.59], "Si77": [11.1, 5.98, 1.97], "Si78": [7.33, 9.91, 4.32], "Si79": [1.48, 0.11, 2.59], "Si80": [4.7, 5.01, 8.13], "Si81": [7.89, 1.13, 2.8], "Si82": [7.65, 4.85, 8.64], "Si83": [8.73, 2.47, 10.25], "Si84": [4.25, 1.02, 5.56], "Si85": [11.66, 11.25, 7.12], "Si86": [5.82, 5.58, 10.8], "Si87": [10.34, 5.67, 7.84], "Si88": [4.74, 7.85, 0.46], "Si89": [5.88, 8.44, 5.6], "Si90": [10.32, 8.54, 8.07], "Si91": [9.41, 10.02, 2.23], "Si92": [8.19, 7.19, 6.76], "Si93": [10.2, 9.68, 10.7], "Si94": [9.71, 7.88, 4.1], "Si95": [9.41, 3.85, 3.0], "Si96": [1.88, 2.52, 4.67], "Si97": [2.24, 5.98, 0.85], "Si98": [0.07, 2.6, 7.14], "Si99": [2.92, 2.53, 7.57], "Si100": [11.06, 4.46, 5.28], "Si101": [11.49, 0.99, 10.96], "Si102": [11.18, 6.78, 10.39], "Si103": [7.14, 3.5, 1.34], "Si104": [1.76, 5.41, 3.88], "Si105": [6.72, 11.09, 7.17], "Si106": [0.36, 7.08, 5.94], "Si107": [4.88, 10.02, 9.55], "Si108": [7.88, 11.23, 9.26], "Si109": [11.73, 10.12, 4.33], "Si110": [4.36, 10.63, 1.11], "N111": [6.27, 7.16, 8.85]}}, "gap_in_hse06_ev": 5.06, "gap_in_r2scan_ev": 4.09, "levels": [{"charges": "+1/0", "above_valence_edge_in_hse06_ev": 1.15, "below_conduction_edge_in_hse06_ev": 3.91, "above_valence_edge_in_r2scan_ev": 0.37}, {"charges": "0/−1", "above_valence_edge_in_hse06_ev": 2.03, "below_conduction_edge_in_hse06_ev": 3.04, "above_valence_edge_in_r2scan_ev": 1.37}, {"charges": "−1/−2", "above_valence_edge_in_hse06_ev": 2.61, "below_conduction_edge_in_hse06_ev": 2.45, "above_valence_edge_in_r2scan_ev": 1.67}], "vertical_levels": [{"from_charge": "+1", "to_charge": "0", "above_valence_edge_in_hse06_ev": 3.02, "below_conduction_edge_in_hse06_ev": 2.04}, {"from_charge": "0", "to_charge": "+1", "above_valence_edge_in_hse06_ev": -1.02, "below_conduction_edge_in_hse06_ev": 6.08, "notes_on_hse06": ["Here it lies within the valence band."]}, {"from_charge": "0", "to_charge": "−1", "above_valence_edge_in_hse06_ev": 3.51, "below_conduction_edge_in_hse06_ev": 1.55}, {"from_charge": "−1", "to_charge": "0", "above_valence_edge_in_hse06_ev": 0.54, "below_conduction_edge_in_hse06_ev": 4.52}], "u_by_charge_in_hse06_ev": {"0": 0.88, "−1": 0.59}, "gained_by_the_glass_itself_in_hse06_ev": 0.05, "states_in_hse06": [{"charge": "+1", "unpaired_electrons": 0, "carriers": "on or beside the defect", "lowest_of_the_charges_tried_at_fermi_levels": "below 1.15 eV", "formation_energy_in_hse06_ev": 1.67, "formation_energy_in_r2scan_ev": 2.3, "correction_included_in_hse06_ev": 0.41, "bonds_of_the_added_N": "N at 1.24, Si at 1.75, Si at 2.08 Å", "N_atoms_that_moved_over_1.2_angstrom_and_may_have_moved_the_defect": 1, "new_bonds_between_anions": ["N18–N111 at 1.23 Å"], "unpaired_electrons_tried_in_either_method": [0, 2], "starts": {"HSE06": 1, "r²SCAN": 24}, "largest_force_ev_per_angstrom": 0.015, "relaxed_positions_of_atoms_that_moved_over_0.15_angstrom": {"N2": [6.24, 10.61, 8.72], "N8": [8.7, 8.88, 3.49], "N11": [6.6, 2.35, 2.32], "N13": [6.66, 9.72, 5.85], "N18": [7.53, 11.71, 3.9], "O25": [3.76, 9.74, 8.31], "O31": [10.46, 10.72, 3.2], "O32": [3.97, 5.79, 6.98], "O33": [3.98, 2.7, 1.97], "O34": [8.22, 2.97, 0.29], "O35": [1.32, 10.19, 3.69], "O38": [1.53, 10.64, 7.37], "O40": [4.95, 9.2, 1.45], "O47": [6.22, 7.95, 4.24], "O51": [1.18, 6.58, 10.88], "O53": [11.26, 11.21, 5.5], "O55": [7.71, 1.19, 9.83], "O56": [11.19, 10.79, 10.76], "O58": [5.15, 0.33, 1.6], "O63": [6.62, 7.19, 6.79], "O66": [4.25, 8.14, 5.97], "O67": [9.71, 9.19, 1.01], "O68": [8.19, 11.42, 7.55], "Si73": [5.06, 1.65, 2.51], "Si78": [7.21, 9.23, 4.26], "Si81": [7.96, 1.4, 2.55], "Si89": [5.82, 8.21, 5.83], "Si91": [9.07, 10.05, 2.25], "Si93": [10.03, 9.65, 10.75], "Si94": [9.76, 7.75, 4.17], "Si105": [6.69, 10.99, 7.03], "Si109": [11.55, 10.13, 4.35], "N111": [7.22, 10.77, 14.54]}}, {"charge": "0", "unpaired_electrons": 1, "carriers": "on or beside the defect", "lowest_of_the_charges_tried_at_fermi_levels": "above 1.15 eV and below 2.03 eV", "formation_energy_in_hse06_ev": 2.82, "formation_energy_in_r2scan_ev": 2.67, "bonds_of_the_added_N": "N at 1.41, Si at 1.77, Si at 1.79 Å", "N_atoms_that_moved_over_1.2_angstrom_and_may_have_moved_the_defect": 1, "new_bonds_between_anions": ["N18–N111 at 1.41 Å"], "atoms_with_most_spin": [{"atom": "N111", "spin": 0.45}, {"atom": "N18", "spin": 0.38, "from_the_added_atom_angstrom": 1.4, "bonds": "N at 1.41, Si at 1.76, Si at 1.81 Å"}], "other_minima": [{"uncorrected_energy_over_this_in_hse06_ev": 1.03, "unpaired_electrons": 3, "carriers": "some trapped elsewhere in the film"}], "unpaired_electrons_tried_in_either_method": [1, 3], "starts": {"HSE06": 2, "r²SCAN": 29}, "largest_force_ev_per_angstrom": 0.022, "relaxed_positions_of_atoms_that_moved_over_0.15_angstrom": {"N3": [9.19, 11.58, 1.7], "N8": [8.89, 9.18, 3.57], "N13": [6.65, 9.82, 5.79], "N18": [7.31, 11.25, 3.45], "O31": [10.74, 11.19, 3.77], "O33": [4.02, 2.72, 2.05], "O38": [1.6, 10.57, 8.13], "O45": [5.49, 0.9, 6.39], "O47": [6.41, 8.14, 4.1], "O53": [12.21, 11.03, 5.74], "O54": [8.82, 10.22, 9.82], "O55": [7.72, 1.24, 9.83], "O56": [11.21, 10.79, 10.82], "O58": [5.04, 0.39, 1.45], "O63": [6.66, 7.22, 6.63], "O67": [9.55, 9.1, 0.86], "O68": [8.14, 11.55, 7.48], "Si74": [10.28, 0.85, 2.43], "Si78": [7.25, 9.57, 4.11], "Si81": [7.92, 1.21, 2.6], "Si85": [11.82, 11.2, 7.28], "Si89": [5.92, 8.27, 5.64], "Si91": [8.81, 9.95, 2.02], "Si93": [10.05, 9.66, 10.68], "Si94": [9.84, 7.93, 4.16], "Si105": [6.66, 11.01, 7.02], "Si108": [7.86, 11.27, 9.08], "Si109": [11.82, 10.19, 4.44], "N111": [6.96, 10.36, 13.75]}}, {"charge": "−1", "unpaired_electrons": 0, "carriers": "on or beside the defect", "lowest_of_the_charges_tried_at_fermi_levels": "above 2.03 eV and below 2.61 eV", "formation_energy_in_hse06_ev": 4.85, "formation_energy_in_r2scan_ev": 4.04, "correction_included_in_hse06_ev": 0.23, "bonds_of_the_added_N": "N at 1.60, Si at 1.73, Si at 1.78 Å", "N_atoms_that_moved_over_1.2_angstrom_and_may_have_moved_the_defect": 1, "new_bonds_between_anions": ["N18–N111 at 1.60 Å"], "other_minima": [{"uncorrected_energy_over_this_in_hse06_ev": 0.85, "unpaired_electrons": 0}], "unpaired_electrons_tried_in_either_method": [0, 2], "starts": {"HSE06": 2, "r²SCAN": 28}, "largest_force_ev_per_angstrom": 0.019, "relaxed_positions_of_atoms_that_moved_over_0.15_angstrom": {"N3": [9.23, 11.57, 1.71], "N8": [8.93, 9.24, 3.58], "N13": [6.66, 9.88, 5.74], "N18": [7.15, 11.3, 3.34], "O31": [10.78, 11.24, 3.82], "O33": [4.12, 2.68, 2.11], "O38": [1.61, 10.59, 8.18], "O47": [6.39, 8.21, 4.03], "O48": [3.49, 11.08, 6.12], "O53": [12.27, 11.0, 5.77], "O54": [8.85, 10.23, 9.8], "O55": [7.73, 1.24, 9.83], "O56": [11.23, 10.8, 10.81], "O58": [5.0, 0.41, 1.41], "O67": [9.59, 9.09, 0.86], "O68": [8.16, 11.56, 7.48], "Si74": [10.28, 0.86, 2.45], "Si78": [7.23, 9.66, 3.94], "Si81": [7.91, 1.16, 2.6], "Si85": [11.84, 11.2, 7.29], "Si91": [8.78, 9.94, 2.0], "Si94": [9.84, 7.99, 4.16], "Si105": [6.67, 11.02, 7.0], "Si108": [7.88, 11.27, 9.08], "Si109": [11.85, 10.2, 4.45], "N111": [6.94, 10.25, 13.5]}}, {"charge": "−2", "unpaired_electrons": 1, "carriers": "on or beside the defect", "lowest_of_the_charges_tried_at_fermi_levels": "above 2.61 eV", "formation_energy_in_hse06_ev": 7.46, "formation_energy_in_r2scan_ev": 5.71, "correction_included_in_hse06_ev": 1.01, "bonds_of_the_added_N": "Si at 1.72, Si at 1.79 Å", "N_atoms_that_moved_over_1.2_angstrom_and_may_have_moved_the_defect": 1, "atoms_with_most_spin": [{"atom": "N111", "spin": 0.82}, {"atom": "N8", "spin": 0.11, "from_the_added_atom_angstrom": 2.4, "bonds": "Si at 1.67, Si at 1.73, Si at 1.78 Å"}], "unpaired_electrons_tried_in_either_method": [1], "starts": {"HSE06": 1, "r²SCAN": 24}, "largest_force_ev_per_angstrom": 0.028, "relaxed_positions_of_atoms_that_moved_over_0.15_angstrom": {"N2": [6.31, 10.79, 9.07], "N3": [9.22, 11.53, 1.69], "N8": [8.9, 9.21, 3.33], "N11": [6.74, 2.16, 2.2], "N13": [6.3, 10.01, 6.26], "N18": [7.15, 11.45, 3.61], "O31": [10.77, 11.2, 3.79], "O33": [4.26, 2.43, 2.14], "O35": [1.45, 10.02, 3.47], "O36": [3.27, 7.07, 0.69], "O37": [1.34, 1.17, 10.58], "O38": [1.59, 10.59, 8.19], "O39": [4.55, 1.03, 4.13], "O40": [4.48, 9.05, 1.53], "O42": [3.08, 4.46, 0.83], "O45": [5.44, 1.14, 6.7], "O48": [3.49, 11.11, 6.22], "O51": [1.15, 6.17, 10.81], "O53": [12.28, 10.95, 5.75], "O54": [8.93, 10.22, 9.9], "O63": [6.64, 7.33, 6.33], "O66": [4.31, 8.14, 5.59], "O67": [10.16, 9.17, 0.83], "O68": [8.11, 11.66, 7.71], "Si72": [4.2, 3.27, 0.79], "Si73": [5.39, 1.24, 2.74], "Si74": [10.28, 0.82, 2.42], "Si76": [3.11, 10.96, 7.78], "Si78": [7.21, 9.78, 3.31], "Si81": [7.93, 1.08, 2.67], "Si85": [11.84, 11.18, 7.26], "Si89": [5.87, 8.62, 5.6], "Si91": [8.99, 9.84, 1.72], "Si93": [10.32, 9.72, 10.57], "Si105": [6.56, 11.18, 7.31], "N111": [7.18, 9.59, 12.82]}}], "notes_on_the_results": {"warnings": ["HSE06 often shares a hole between two O in silica, as at five of our six sites of Al there, where spin resonance finds it on one."]}}